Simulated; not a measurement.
{"formula": "ZrTi5Zn4", "space_group": "P4/mmm", "property": "optical response and colour of a metal", "method": {"name": "r²SCAN", "program": "dft", "known_error": "In our tests on 21 metals, its reflectance near 633 nm missed the measured one by 4 percentage points in the median, but by 19 to 28 in copper, TiN and AuAl₂, and in an earlier test by 38 in VN."}, "notes": ["The spectrum is that of independent particles, without local fields or spin–orbit coupling. The free electrons' damping isn't calculated, but taken as 0.1 eV. The transitions between bands are smeared by 0.1 eV, and their lifetimes, which would smooth peaks and dips, are left out.", "A reflectance is a flat surface's at normal incidence, and the colour is that of its mirror reflection in daylight. They and ε are means over polarisations. The film is free-standing and has that mean ε, and the sunlight is AM1.5G. The sphere is far smaller than the wavelength, and a value for a range is a mean over photon energy.", "The lowest plasmon is taken as the first energy at which ε₁ rises through zero with an ε₂ under 2, or under 5 if that zero is sharp. The strongest peak of energy loss can lie far higher. Over 8 eV ε₁ often grazes zero, so the plasmon can be many eV wide, and another zero could have counted. Its energy hasn't been tested against measurement."], "structure": {"cell": {"a": 3.112, "c": 16.809}, "sites": [["Zr", "1a", 0, 0, 0], ["Ti", "1d", 0.5, 0.5, 0.5], ["Ti", "2h", 0.5, 0.5, 0.1232], ["Ti", "2h", 0.5, 0.5, 0.3132], ["Zn", "2g", 0, 0, 0.2188], ["Zn", "2g", 0, 0, 0.4069]], "relaxed_in": "r²SCAN", "starting_structure": "a calculated one from the Alexandria database"}, "values": {"unscreened_plasma_energy_of_free_electrons_eV": 2.42, "least_unscreened_plasma_energy_over_polarisations_eV": 1.0, "polarisation_of_plasmon_and_onset": "across c", "lowest_plasmon_eV": 15.52, "interband_onset_eV": null, "reflectance_percent": {"450 nm": 55, "550 nm": 55, "633 nm": 57, "650 nm": 58}, "permittivity_at_633_nm": {"ε1": -1.7, "ε2": 23}, "interband_ε2": {"0.5 eV": 58, "0.75 eV": 46, "1 eV": 35, "1.25 eV": 32, "1.5 eV": 28, "2 eV": 22, "3 eV": 11, "5 eV": 5.3}, "plasmonic_quality_−ε1/ε2_at_633_nm": 0.08, "colour_CIELAB": {"L*": 79, "a*": 1, "b*": 1, "C*": 1}, "sunlight_absorbed_by_an_opaque_piece_percent": 43, "daylight_through_a_10_nm_film_percent": 22, "width_of_hyperbolic_range_eV": 0.0, "absorption_of_a_small_sphere_in_water_um2_per_um3": {"400 to 700 nm": 17, "700 to 1350 nm": 4.5}, "mean_interband_ε2_from_800_to_2500_nm": 39}, "ground_state": {"method": "r²SCAN", "program": "dft", "energy_above_hull_meV_per_atom": 61, "magnetic_order": "none"}, "notes_on_the_results": {"notes": ["The free electrons' plasma energy is 2.42 eV (2.9 across c and 1.0 along c). The plasmon is given for light polarised across c, where the crystal conducts best. That polarisation's ε₁ first rises through zero at 0.45 eV, but with an ε₂ of 48 that is too damped to count as a plasmon. The lowest zero that is sharp, or has little loss, is the plasmon at 15.52 eV.", "Up to 8 eV, the mean ε₂ of the transitions between bands has a local peak of 11 at 6.9 eV. For light polarised across c, the ε₂ of the transitions between bands is already over 1 at 0.3 eV, the lowest energy that is looked at, so no onset is given. A clear window, in which it stays under 1 just above the plasmon, is looked for only where the plasmon lies under 5 eV.", "Between 0.5 and 5 eV, a small sphere of it in water absorbs with its most prominent peak at 4.60 eV, where its cross-section for each volume is 66 μm² per μm³ and ε is −1.1 + 6.5i for the polarisation that absorbs most. The sphere's plasmon needs ε₁ near −3.5 and a small ε₂.", "From 6.38 eV to 6.81 eV, ε₁ is negative for one polarisation and positive for another, and that is the widest of several such stretches. But to count as hyperbolic it has to be larger in size than ε₂ in both, and no such range is 0.05 eV wide. Within that stretch it comes nearest at 6.60 eV, where ε is 3.0 + 9.1i across c and −1.4 + 8.9i along c."]}, "run_times": {"this_property": ["r²SCAN single point with independent-particle optics (10 atoms, 392 k-points, 140 bands, k·p interpolation between the k-points): 1.7 min on 4 vCPUs (AMD EPYC)."]}}